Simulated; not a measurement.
{"formula": "InAlP2", "space_group": "P-4m2", "property": "a dopant's or impurity's charge states, levels and formation energy", "of": {"defect": "Mn on In's site"}, "series": ["Guests on In's site in InAlP2 (P-4m2)", "Mn on In's site in different crystals"], "results": {"r²SCAN": {"method": {"name": "r²SCAN supercell at one k-point, searched from several starting structures in PBEsol, corrected for its size, and set against HSE06's band edges, with the energies of the states that are stable or nearly so from a larger supercell of 96 atoms", "program": "VASP 6.6.1 for the supercells and the alignment of the band edges, and our DFT code for the host's permittivities, gap in HSE06 and competing phases, with our own scripts for the search, the relaxations and the size correction", "known_error": "As it's run here, against 45 measured levels of 3d metals on a site (19 in Si or Ge), this method was 0.21 eV off on average, or 17% of the gap (101% at worst), and mostly too high, where guessing mid-gap is 24% off. Any that it didn't find in the gap (8) count as at its edge. That missed our pass mark, since it often mistook the change from one guest to another. As it's run here, 30 levels of 3d metals were 0.19 eV from measured ones on average, or 22% of their mean depth, and mostly too high. Any that it didn't find in the gap (1) count as at its edge. The tests of the method as it's run here weren't blind: the calculation, and our rules for which values count, were refined after results on those cases had been seen, though nothing was fitted to them. With earlier builds and no larger supercell, a blind test passed our mark on 28 levels of Ti to Cu, nearly all in tetrahedral semiconductors, whose depths were 0.18 eV from measured ones on average (21% of the mean depth), though both in gaps of over 3.5 eV were 0.8 eV too high. Formation energies were checked only for 8 interstitial 3d metals in Si, and were 0.43 eV (16%) from measured ones on average, and mostly too low.", "formation_energies": "They are VASP's, all lowered by 0.01 eV, which is our DFT code's difference from it on single points at a charge of −1, each with its own elements. That is because VASP's PAW files here are lighter."}, "values": {"host_band_gap_in_HSE06_eV": 2.27, "stable_charges": [1, 0, -1], "transition_levels": [{"charges": "+1/0", "above_valence_band_eV": 0.18, "below_conduction_band_eV": 2.08}, {"charges": "0/-1", "above_valence_band_eV": 0.68, "below_conduction_band_eV": 1.59}], "formation_energy_with_fermi_level_at_valence_band_top_eV": {"+2": 1.35, "+1": 0.9, "0": 1.09, "-1": 1.77, "-2": 4.59}, "formation_energy_with_fermi_level_in_mid_gap_eV": 0.63, "growth_for_these_energies": {"favours_the_defect": "most", "chemical_potentials_from_elements_at_0_K_eV": {"Mn": -0.68, "In": -0.19}, "in_equilibrium_with": ["the phases into which the crystal would decompose, in its place", "solid InP from the Materials Project", "solid MnP (structure from our own calculations)"]}, "unpaired_electrons": {"+1": 3, "0": 4, "-1": 5}}, "bader_charges": {"method": "Bader's partition of r²SCAN's density in our DFT code, on VASP's structures and spins, in units of e. They are usually much smaller than formal charges.", "by_the_cell's_charge": {"+1": {"guest": 1.01, "atom_that_it_replaces": 0.97, "nearest_neighbours": [{"element": "P", "count": 4, "mean_charge": -1.48, "in_the_perfect_crystal": -1.58}]}, "0": {"guest": 1.03, "atom_that_it_replaces": 0.97, "nearest_neighbours": [{"element": "P", "count": 4, "mean_charge": -1.6, "in_the_perfect_crystal": -1.58}]}, "−1": {"guest": 1.02, "atom_that_it_replaces": 0.97, "nearest_neighbours": [{"element": "P", "count": 4, "mean_charge": -1.71, "in_the_perfect_crystal": -1.58}]}}}, "second_code": {"method": "Our DFT code repeated the stable states in r²SCAN as single points on VASP's structures and spins, with its own PAW files and its own energies of the elements. It then searched each for a lower electronic state, with the spin free and the atoms held. The structures, the band edges, any change in a larger supercell and any hydrogen-like estimate are taken from the first calculation, so those aren't checked.", "levels_above_valence_band": {"(+1/0)": {"VASP_eV": 0.18, "dft_eV": 0.19, "difference_as_percent_of_the_gap": 0.1}, "(0/−1)": {"VASP_eV": 0.68, "dft_eV": 0.68, "difference_as_percent_of_the_gap": 0.2}}, "formation_energy_from_the_elements_in_mid_gap": {"VASP_eV": 0.15, "dft_eV": 0.14, "difference_as_percent": -5.2}, "search_by_charge": {"+1": "It found no state more than 0.05 eV lower.", "0": "It found no state more than 0.05 eV lower.", "−1": "It found no state more than 0.05 eV lower."}}}, "HSE06": {"method": {"name": "HSE06 supercell at one k-point, with the atoms relaxed from where r²SCAN left them after a search in PBEsol, and corrected for its size, with r²SCAN's changes of energy in a larger supercell of 96 atoms", "program": "Our DFT code, after the semilocal runs in VASP 6.6.1, with our own scripts for the search, the relaxations and the size correction", "known_error": "As it's run here, against 45 measured levels of 3d metals on a site (19 in Si or Ge), this method was 0.18 eV off on average, or 16% of the gap (101% at worst), where guessing mid-gap is 24% off. Any that it didn't find in the gap (7) count as at its edge. That missed our pass mark, since it often mistook the change from one guest to another. As it's run here, 30 levels of 3d metals were 0.18 eV from measured ones on average, or 21% of their mean depth. Any that it didn't find in the gap (5) count as at its edge. The tests of the method as it's run here weren't blind: the calculation, and our rules for which values count, were refined after results on those cases had been seen, though nothing was fitted to them."}, "values": {"host_band_gap_eV": 2.27, "stable_charges": [0, -1], "transition_levels": [{"charges": "0/-1", "above_valence_band_eV": 0.43, "below_conduction_band_eV": 1.83}]}}, "DD-RSH-CAM": {"method": {"name": "DD-RSH-CAM supercell at one k-point, with the atoms relaxed from where r²SCAN left them after a search in PBEsol, and corrected for its size, with r²SCAN's changes of energy in a larger supercell of 96 atoms", "program": "Our DFT code, after the semilocal runs in VASP 6.6.1, with our own scripts for the search, the relaxations and the size correction", "known_error": "As it's run here, against 42 measured levels of 3d metals on a site (19 in Si or Ge), this method was 0.23 eV off on average, or 19% of the gap (89% at worst), where guessing mid-gap is 24% off. Any that it didn't find in the gap (7) count as at its edge. That missed our pass mark, since it often mistook the change from one guest to another. It gave no value for 3 more. As it's run here, 27 levels of 3d metals were 0.44 eV from measured ones on average, or 51% of their mean depth. We count that as a miss. Any that it didn't find in the gap (7) count as at its edge. It gave no value for 3 more, which may be the harder ones. The tests of the method as it's run here weren't blind: the calculation, and our rules for which values count, were refined after results on those cases had been seen, though nothing was fitted to them."}, "values": {"host_band_gap_eV": 2.38, "stable_charges": [0, -1], "transition_levels": [{"charges": "0/-1", "above_valence_band_eV": 0.42, "below_conduction_band_eV": 1.96}], "capture_of_a_carrier": {"charge_before": 0, "captures": "electron", "zero_phonon_line_eV": 1.96, "relaxation_energy_eV": 0.16, "mean_phonon_energy_meV": 35, "huang_rhys_factor": 4.6, "classical_barrier_to_nonradiative_capture_eV": 4.99, "emission_peak_if_radiative_eV": 1.8, "emission_width_at_300_K_eV": 0.23}}}}, "formation_energy_from_the_elements_in_mid_gap": {"about": "The guest comes from its element at 0 K, and any atom that it replaces returns to its own, so no compound limits their chemical potentials. The Fermi level is in the middle of HSE06's gap, and each method has its own lowest charge there. The elements have r²SCAN's structures and magnetic orders in each method, but for weak moments and moves worth under 0.05 eV, and any change that r²SCAN found in a larger supercell is added in each. Unless it's noted otherwise, the r²SCAN and rev-vdW-DF2 values are VASP's, shifted by our DFT code's difference from it on single points in r²SCAN. The HSE06 value comes from the same code and supercells as its levels, with no dispersion forces. The rev-vdW-DF2 value comes from single points in VASP on r²SCAN's structures and spins, at each charge within 0.5 eV of the lowest in r²SCAN. HSE06's and rev-vdW-DF2's formation energies haven't been checked against measurements. HSE06's value rests on elemental Mn, and a hybrid is poorly suited to a magnetic metal.", "r²SCAN": {"program": "VASP, shifted towards our DFT code", "charge": -1, "energy_eV": 0.14}, "HSE06": {"program": "our DFT code", "charge": -1, "energy_eV": -0.48, "by_charge_with_fermi_level_at_valence_band_top_eV": {"0": 0.22, "−1": 0.66}}, "rev-vdW-DF2": {"program": "VASP, shifted towards our DFT code", "charge": -1, "energy_eV": 0.55}, "agreement": {"on_the_sign": "they disagree", "spread_eV": 1.03, "spread_as_percent_of_the_mean_size": 264}}, "explaining_quantities": {"about": "These are for the first supercell, and the charges that came out stable, except those whose energy is only an estimate. Each functional relaxes from the last one's structure, and stops once it's predicted to gain under 8 meV more (16 in r²SCAN, after its first step), so distances may be a few hundredths of an Å off its own minimum, or still the last one's. One k-point can split bonds that should be equal, by as much as 6% for a soft centre in a narrow gap, and so a splitting of that size doesn't show a real distortion. A guest's move off its site may be false too. Orbitals are Kohn–Sham ones at the supercell's one k-point, which misses the band edges, and count from that functional's own valence-band top with no correction for the cell's charge, so they aren't transition levels. The nearest atoms needn't all be bonded.", "host_band_edges_on_r²SCAN's_structure_with_the_mean_potentials_aligned": {"r²SCAN": {"valence_band_top_eV": 0.0, "conduction_band_bottom_eV": 1.92}, "HSE06": {"valence_band_top_eV": -0.27, "conduction_band_bottom_eV": 2.0}}, "host_static_permittivity_in_r²SCAN_principal_values": [10.9, 10.9, 11.0], "r²SCAN": {"moments_and_shares": "within VASP's atomic spheres", "nearest_atoms_of_the_replaced_atom_Å": {"P": [2.54, 2.54, 2.54, 2.54]}, "by_charge": {"+1": {"nearest_atoms_Å": {"P": [2.38, 2.38, 2.38, 2.38]}, "guest_off_its_site_Å": 0.01, "largest_move_of_a_host_atom_Å": 0.2, "the_cell's_moment_μB": 3, "moment_on_the_guest_μB": 3.61, "highest_filled_orbital": {"eV": -0.37, "percent_on_the_guest": 2}, "lowest_empty_orbital": {"eV": 0.14, "percent_on_the_guest": 33}}, "0": {"nearest_atoms_Å": {"P": [2.38, 2.38, 2.42, 2.42]}, "guest_off_its_site_Å": 0.01, "largest_move_of_a_host_atom_Å": 0.17, "the_cell's_moment_μB": 4, "moment_on_the_guest_μB": 3.87, "highest_filled_orbital": {"eV": 0.09, "percent_on_the_guest": 33}, "lowest_empty_orbital": {"eV": 0.35, "percent_on_the_guest": 36}}, "-1": {"nearest_atoms_Å": {"P": [2.44, 2.44, 2.44, 2.44]}, "guest_off_its_site_Å": 0.01, "largest_move_of_a_host_atom_Å": 0.11, "the_cell's_moment_μB": 5, "moment_on_the_guest_μB": 4.21, "highest_filled_orbital": {"eV": 0.32, "percent_on_the_guest": 37}, "lowest_empty_orbital": {"eV": 2.15, "percent_on_the_guest": 24}}}}, "HSE06": {"moments_and_shares": "Hirshfeld's and Voronoi's, in our DFT code", "nearest_atoms_of_the_replaced_atom_Å": {"P": [2.54, 2.54, 2.54, 2.54]}, "by_charge": {"0": {"nearest_atoms_Å": {"P": [2.43, 2.43, 2.45, 2.45]}, "guest_off_its_site_Å": 0.01, "largest_move_of_a_host_atom_Å": 0.14, "the_cell's_moment_μB": 4, "moment_on_the_guest_μB": 4.24, "highest_filled_orbital": {"eV": -0.12, "percent_on_the_guest": 12}, "lowest_empty_orbital": {"eV": 0.57, "percent_on_the_guest": 17}}, "-1": {"nearest_atoms_Å": {"P": [2.47, 2.47, 2.47, 2.47]}, "guest_off_its_site_Å": 0.01, "largest_move_of_a_host_atom_Å": 0.08, "the_cell's_moment_μB": 5, "moment_on_the_guest_μB": 4.49, "highest_filled_orbital": {"eV": 0.09, "percent_on_the_guest": 15}, "lowest_empty_orbital": {"eV": 2.57, "percent_on_the_guest": 4}}}}, "DD-RSH-CAM": {"moments_and_shares": "Hirshfeld's and Voronoi's, in our DFT code", "nearest_atoms_of_the_replaced_atom_Å": {"P": [2.54, 2.54, 2.54, 2.54]}, "by_charge": {"0": {"nearest_atoms_Å": {"P": [2.49, 2.49, 2.51, 2.52]}, "guest_off_its_site_Å": 0.03, "largest_move_of_a_host_atom_Å": 0.09, "the_cell's_moment_μB": 4, "moment_on_the_guest_μB": 4.56, "highest_filled_orbital": {"eV": -0.2, "percent_on_the_guest": 8}, "lowest_empty_orbital": {"eV": 0.59, "percent_on_the_guest": 10}}, "-1": {"nearest_atoms_Å": {"P": [2.5, 2.5, 2.5, 2.5]}, "guest_off_its_site_Å": 0.01, "largest_move_of_a_host_atom_Å": 0.06, "the_cell's_moment_μB": 5, "moment_on_the_guest_μB": 4.67, "highest_filled_orbital": {"eV": -0.01, "percent_on_the_guest": 10}, "lowest_empty_orbital": {"eV": 2.71, "percent_on_the_guest": 2}}}}}, "structure": {"host": {"relaxed_in": "r²SCAN", "relaxed_by": "our DFT code", "cell": {"a": 4.016, "c": 5.694}, "sites": [["In", "1a", 0, 0, 0], ["Al", "1c", 0.5, 0.5, 0.5], ["P", "2g", 0, 0.5, 0.2724]], "starting_structure": "a calculated one, made by putting other elements into a structure from the Materials Project or the Crystallography Open Database and relaxing it with the learned potential PET-OMat"}, "defect_in_r²SCAN": {"supercell_vectors_Å": [[-4.016, -8.033, -5.694], [4.016, -8.033, 5.694], [-8.033, 4.016, 5.694]], "the_16_nearest_atoms_from_the_guest_by_charge_Å": {"+1": [["P", -1.82, -0.01, -1.54], ["P", 1.81, -0.01, -1.54], ["P", 0.01, -1.85, 1.5], ["P", -0.01, 1.85, 1.51], ["In", -3.91, 0.0, 0.0], ["In", 3.93, 0.0, -0.01], ["In", 0.04, 3.95, -0.02], ["In", -0.01, -3.95, -0.02], ["Al", -2.01, -1.98, 2.84], ["Al", 2.02, 1.97, 2.85], ["Al", -1.95, 2.03, -2.86], ["Al", 2.03, -1.98, 2.85], ["Al", -2.03, 1.98, 2.86], ["Al", 1.99, 2.01, -2.87], ["Al", -1.96, -2.04, -2.87], ["Al", 1.97, -2.02, -2.88]], "0": [["P", -0.01, -1.84, 1.52], ["P", 0.0, 1.84, 1.52], ["P", 1.9, 0.0, -1.5], ["P", -1.9, -0.01, -1.5], ["In", 0.0, -3.94, -0.02], ["In", 0.02, 3.94, -0.02], ["In", -3.97, 0.0, -0.02], ["In", 3.97, 0.0, -0.04], ["Al", -1.98, 1.98, -2.84], ["Al", 2.0, 1.98, -2.84], ["Al", 2.0, -1.98, -2.85], ["Al", -1.99, -1.99, -2.85], ["Al", -2.01, 1.98, 2.84], ["Al", 2.02, -1.98, 2.85], ["Al", -2.02, -1.98, 2.85], ["Al", 2.02, 1.98, 2.84]], "-1": [["P", -0.01, 1.93, 1.5], ["P", -0.01, -1.93, 1.5], ["P", 1.91, 0.0, -1.52], ["P", -1.92, 0.0, -1.51], ["In", 3.96, 0.0, -0.04], ["In", -3.96, 0.0, -0.03], ["In", 0.01, 3.97, 0.01], ["In", -0.01, -3.97, 0.01], ["Al", 1.97, 2.01, 2.82], ["Al", -1.98, -2.01, 2.82], ["Al", 1.97, -2.01, 2.82], ["Al", -1.99, 2.01, 2.82], ["Al", 2.0, 1.97, -2.84], ["Al", -2.01, 1.98, -2.83], ["Al", -2.01, -1.98, -2.83], ["Al", 2.0, -1.98, -2.84]]}}}, "notes": {"on all the methods": ["Charges from +4 to −2 were calculated, in a supercell of 48 atoms whose images lie 10.6 Å apart. There, at one mean-value k-point, away from Γ, VASP relaxed 54 defect structures with PBEsol, and then, with r²SCAN, the best at each charge that the defect held. A relaxation stops, often at its first step in the second functional, once it is predicted to gain under 4 meV more in the first or 8 meV in the second (16 after its first step), and that gain is counted. One that runs out of steps may have up to 50 meV left. The size correction (after Kumagai and Oba) uses a static permittivity of 10.9 to 11.0 by axis. Of the structures in PBEsol, 16 began from random distortions, at charges of +2, +1, 0 and −1. Where PBEsol left other forms near the best there, the lowest few were relaxed in r²SCAN too. That stage found no clearly lower state that is counted.", "Only the nearest neighbours are listed, so longer bonds may be left out.", "Every value leaves out spin–orbit coupling, which in r²SCAN narrows the host's gap by 0.05 eV (3%).", "The host was relaxed with its symmetry kept. On a coarser k-mesh that both codes took, VASP's gap with the supercell's PAW files differs from our DFT code's in HSE06 by +0.003 eV (+0.1%), and in DD-RSH-CAM by +0.011 eV (+0.5%).", "DD-RSH-CAM's share of exact exchange comes from the electronic permittivity in r²SCAN, and wasn't made self-consistent. Fitted to the screening in the random-phase approximation on r²SCAN's bands, its inverse range is 1.22 Å⁻¹.", "The search can still miss a lower structure. In 91 settled defects of a random sample, twelve further random starting structures at each charge that they held lowered the least energy at some Fermi level by over 0.1 eV in 11, in r²SCAN's first supercell. The median of those falls was 0.4 eV (17% of the gap), and the largest 1.9 eV. Counting unstable charges too, 27 of 424 states fell by over 0.1 eV. This record's values include no such further random structures.", "To scale any error here, 0.1 eV is 4.4% of this crystal's gap in HSE06. The tests and other runs of ours that the methods' notes cite mostly used earlier builds of the programs."], "on r²SCAN": ["Aligned by the mean electrostatic potential, HSE06's valence-band top lies 0.27 eV below r²SCAN's, and its conduction-band bottom 0.08 eV above r²SCAN's, whose gap is 1.92 eV with the supercell's settings. Unless it is said below, a deep level stays put while those edges move, so its depth changes by that edge's shift.", "With r²SCAN, VASP also relaxed the states that are stable or nearly so in a larger supercell, of 96 atoms whose images lie 13.9 Å apart, and corrected them likewise. That changed their energies by +0.05 eV at +1, +0.01 eV at 0 and +0.01 eV at −1. The results include those changes, while the structures and the relaxation that follows a capture are the first cell's. Any other charge takes the change of the nearest one that was repeated. Counting from the valence-band top, the first cell alone gave (+1/0) at 0.22 eV; (0/−1) at 0.68 eV.", "At a charge of +1, with three unpaired electrons and 85% of the atoms' spin on one Mn, it has 4 P at 2.38 Å, where In had 4 P at 2.54 Å. At a charge of 0, with four unpaired electrons and 91% of the atoms' spin on one Mn, it has 4 P at 2.38 to 2.42 Å, where In had 4 P at 2.54 Å. At a charge of −1, with five unpaired electrons and 96% of the atoms' spin on one Mn, it has 4 P at 2.44 Å, where In had 4 P at 2.54 Å.", "These energies put the crystal 14 meV per atom above its competing phases of other formulas, which is within the functional's error, so it is taken as level with them, which narrows the chemical potentials' range or fixes them.", "Of that relaxation, 0.06 eV is the correction for the cell's size, mostly for the ions' polarisation beyond it. The motion and its forces are only those within the cell. By the forces that set off that motion, the phonons' mean energy is 38 meV, and so the Huang–Rhys factor is 6.3. That makes the band 0.23 eV wide at half its height in the cold, and 0.29 eV at 300 K. The two states' parabolas cross 1.9 eV up, which is the classical barrier to capture without light. Any error in HSE06's gap passes into these energies. Stiff modes rule the phonons' mean energy, so the Huang–Rhys factor is a lower bound. This isn't the light of a transition within Mn's own d or f shells, which wasn't calculated. In our tests of an earlier version of this method in GaN, emission peaks were 0.15 to 0.9 eV too low, or 4 to 26% of its gap.", "Where Mn has a partly filled d or f shell, its levels are less sure, since r²SCAN misplaces such a shell.", "No formation energy is given at a charge of +4, where the spin that lay lowest in PBEsol had some of its charge in a band, so that the one that was kept may be an excited state.", "With the Fermi level less than 0.50 eV below the conduction-band bottom its energy is below zero, so it would form until it had pushed the Fermi level back.", "At a charge of +2 and −2, where it isn't stable, the last carriers may be the band's own, which only so small a cell holds near the defect. The level (+1/0) lies inside r²SCAN's own valence band, and would leave the gap if it moved with that edge to HSE06's.", "The chemical potentials rest on energies at 0 K in r²SCAN, by our DFT code, of the elements, the host and any competing phases, each relaxed within its symmetry and searched for lower magnetic states in small cells. Those phases were picked from lists of known and predicted crystals by earlier calculations and learned potentials' estimates, so one may have been missed. Unmeasured cells that seem to be only the host with a little of the guest weren't counted.", "The formation energy depends only on the difference between the two chemical potentials, and other pairs may give the same."], "on HSE06": ["Our DFT code then relaxed the perfect cell and seven of the defect's structures in HSE06, on the same lattice. The perfect cell's atoms hardly moved. The valence-band top and the gap of 2.27 eV are HSE06's by our DFT code for the crystal's own cell, whose atoms were relaxed likewise, but on a k-mesh and with its symmetry kept. That hardly changed the gap.", "At each structure's end our DFT code searched for a lower electronic state, with the net spin free. The atoms were held in that search, so it can miss a state that is lower only once they have moved. For the states that count it found none more than 0.03 eV lower.", "With r²SCAN, VASP also relaxed the states that are stable or nearly so in a larger supercell, of 96 atoms whose images lie 13.9 Å apart, and corrected them likewise. That changed their energies by +0.05 eV at +1, +0.01 eV at 0 and +0.01 eV at −1. HSE06 wasn't run in that cell, and its energies at those charges are given the same changes. Any other charge takes the change of the nearest one that was repeated.", "No positive state was found to be stable in the gap (though the crossing (+1/0) lies only 0.08 eV inside the valence band).", "Counting from the valence-band top, the study from r²SCAN's energies, in the same gap, has (+1/0) at 0.18 eV; (0/−1) at 0.68 eV.", "At a charge of 0, with four unpaired electrons and 87% of the atoms' spin on one Mn, it has 4 P at 2.44 Å, where In had 4 P at 2.54 Å. At a charge of −1, with five unpaired electrons and 90% of the atoms' spin on one Mn, it has 4 P at 2.47 Å, where In had 4 P at 2.54 Å.", "In HSE06 some of the charge is in a band at a charge of +4 and −2, so those are left out.", "The defect's own relaxation in HSE06 gained 0.12 eV at +2, 0.05 eV at +1, 0.05 eV at 0 and 0.02 eV at −1.", "Of that relaxation, 0.06 eV is the correction for the cell's size, mostly for the ions' polarisation beyond it. The motion and its forces are only those within the cell. By the forces that set off that motion, the phonons' mean energy is 37 meV, and so the Huang–Rhys factor is 5.7. That makes the band 0.21 eV wide at half its height in the cold, and 0.27 eV at 300 K. The two states' parabolas cross 3.1 eV up, which is the classical barrier to capture without light. Any error in HSE06's gap passes into these energies. Stiff modes rule the phonons' mean energy, so the Huang–Rhys factor is a lower bound. This isn't the light of a transition within Mn's own d or f shells, which wasn't calculated. This hybrid's light, as it's calculated here, wasn't checked against measurement.", "Where Mn has a partly filled d or f shell, its levels are less sure, since its starting structures and spins come from semilocal functionals, and a hybrid too can misplace such a shell."], "on DD-RSH-CAM": ["Our DFT code then relaxed the perfect cell and seven of the defect's structures in DD-RSH-CAM, on the same lattice. The perfect cell's atoms moved by up to 0.01 Å, which gained 0.00 eV, and the defect's structures were given the same moves beforehand. The valence-band top and the gap of 2.38 eV are DD-RSH-CAM's by our DFT code for the crystal's own cell, whose atoms were relaxed likewise, but on a k-mesh and with its symmetry kept. That hardly changed the gap. DD-RSH-CAM's share of exact exchange falls from 100% at short range to 12% at long range, which is the inverse of the crystal's electronic permittivity, and is half way between at 0.4 Å.", "At each structure's end our DFT code searched for a lower electronic state, with the net spin free. The atoms were held in that search, so it can miss a state that is lower only once they have moved. For the states that count it found none more than 0.03 eV lower.", "With r²SCAN, VASP also relaxed the states that are stable or nearly so in a larger supercell, of 96 atoms whose images lie 13.9 Å apart, and corrected them likewise. That changed their energies by +0.05 eV at +1, +0.01 eV at 0 and +0.01 eV at −1. DD-RSH-CAM wasn't run in that cell, and its energies at those charges are given the same changes. Any other charge takes the change of the nearest one that was repeated.", "As the Fermi level rises through the gap, the defect's charge goes from 0 to −1. (0/−1) lies 0.42 eV above the valence-band top and 1.96 eV below the conduction-band bottom. No positive state was found to be stable in the gap (though the crossing (+1/0) lies only 0.07 eV inside the valence band).", "Counting from the valence-band top, the study from r²SCAN's energies, in HSE06's gap of 2.3 eV, has (+1/0) at 0.18 eV; (0/−1) at 0.68 eV.", "At a charge of 0, with four unpaired electrons and 86% of the atoms' spin on one Mn, it has 4 P at 2.49 to 2.52 Å, where In had 4 P at 2.54 Å. At a charge of −1, with five unpaired electrons and 93% of the atoms' spin on one Mn, it has 4 P at 2.50 Å, where In had 4 P at 2.54 Å.", "In DD-RSH-CAM some of the charge is in a band at a charge of +4, +2 and −2, so those are left out.", "The defect's own relaxation in DD-RSH-CAM gained 0.22 eV at +1, 0.18 eV at 0 and 0.06 eV at −1.", "At a charge of 0 the defect can capture an electron from the conduction-band bottom, which frees 1.96 eV. The atoms then move, by 1.4 amu^½ Å in mass-weighted distance, and give 0.16 eV to phonons, so the emission peaks at 1.80 eV. Of that relaxation, 0.05 eV is the correction for the cell's size, mostly for the ions' polarisation beyond it. The motion and its forces are only those within the cell. By the forces that set off that motion, the phonons' mean energy is 35 meV, and so the Huang–Rhys factor is 4.6. That makes the band 0.18 eV wide at half its height in the cold, and 0.23 eV at 300 K. The two states' parabolas cross 5.0 eV up, which is the classical barrier to capture without light. Any error in DD-RSH-CAM's gap passes into these energies. Stiff modes rule the phonons' mean energy, so the Huang–Rhys factor is a lower bound. This isn't the light of a transition within Mn's own d or f shells, which wasn't calculated. This hybrid's light, as it's calculated here, wasn't checked against measurement.", "Where Mn has a partly filled d or f shell, its levels are less sure, since its starting structures and spins come from semilocal functionals, and a hybrid too can misplace such a shell."]}, "run_times": ["HSE06 single point, with a search for lower states, in our DFT code, 2 runs (48 atoms): 103 to 249 s each on 8 vCPUs (AMD EPYC, Intel Xeon).", "HSE06 relaxation, with a search for lower states, in our DFT code, 8 runs (48 atoms): 144 to 692 s each on 8 vCPUs (AMD EPYC, Intel Xeon).", "HSE06 band edges of the host in our DFT code, 2 runs (4 atoms): 5 to 6 s each on 16 vCPUs (AMD EPYC).", "HSE06 relaxation of the host's own cell in our DFT code (4 atoms): 10 s on 8 vCPUs (Intel Xeon).", "DD-RSH-CAM single point, with a search for lower states, in our DFT code, 2 runs (48 atoms): 134 to 265 s each on 8 vCPUs (AMD EPYC, Intel Xeon).", "DD-RSH-CAM relaxation, with a search for lower states, in our DFT code, 8 runs (48 atoms): 183 to 1,104 s each on 8 vCPUs (AMD EPYC, Intel Xeon).", "DD-RSH-CAM band edges of the host in our DFT code, 2 runs (4 atoms): 6 to 7 s each on 16 vCPUs (AMD EPYC).", "DD-RSH-CAM relaxation of the host's own cell in our DFT code (4 atoms): 28 s on 8 vCPUs (Intel Xeon).", "HSE06 single point of a reference in our DFT code, 2 runs (1 to 29 atoms): 24 to 716 s each on 8 vCPUs (AMD EPYC).", "r²SCAN single point, with a search for lower states, in our DFT code, 4 runs (48 atoms): 30 to 141 s each on 8 vCPUs (AMD EPYC, Intel Xeon).", "r²SCAN single point of a reference in our DFT code, 2 runs (1 to 29 atoms): 11 to 75 s each on 8 vCPUs (AMD EPYC, Intel Xeon)."]}